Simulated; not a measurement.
{"formula": "LaNiCu2", "space_group": "P-1", "property": "orbital make-up of the electronic states", "method": {"name": "r²SCAN, with Löwdin's projections of the states", "program": "our DFT code", "known_error": "In our tests on 61 crystals, our DFT code and VASP agreed within 0.05 eV on a centre and 1 point on a share nine times in ten, but another choice of orbitals often changes a share by 10 to 60% of itself, and typically moves a centre by 0.1 eV, or by 0.3 for an early metal's d and 0.7 for a metal's p."}, "notes": ["Our DFT code projects the states on free atoms' orbitals, made orthogonal by Löwdin's method, and our own script averages over energy, so counts and shares are approximate.", "A shell's centre is the mean energy of the middle 80% of its filled states, over all its element's atoms, and its marks are the means around their 10% and 90% points. Its count includes its share of the bonds, so a formally empty shell has one too.", "Energies are from the Fermi level, and states are counted down to −12 eV, or −17 for La 5d. A shell may have gaps between its marks, so its centre is a mean and needn't be a level. Weight in a distant band can pull a mark far out, and the centre too.", "Densities of states are of both spins, and are converged to about 5%, except beside narrow peaks and in dips. Those at the Fermi level are averaged over about 0.1 eV, so beside a steep edge they take in its tail.", "The rest of the states lies in shells that aren't named, such as most elements' outer s, or in no orbital, as between the atoms. Most metals' empty p shells aren't projected on, so their neighbours' counts and shares take in part of that weight.", "The d shell of La is wide enough to take in part of the neighbours' states, so its weight in the filled states and at the Fermi level can be too high.", "The f shell of La is empty in the free atom, so its count is mixed in from other states, and its weight in the filled states and at the Fermi level depends much on the projection."], "values": {"filled_shells": {"La 5d": {"electrons_per_atom": 2.6, "centre_eV": -2.62, "lower_mark_eV": -4.9, "upper_mark_eV": -0.5}, "La 4f": {"electrons_per_atom": 0.2, "centre_eV": -2.0, "lower_mark_eV": -3.8, "upper_mark_eV": -0.3}, "Ni 3d": {"electrons_per_atom": 8.9, "centre_eV": -1.79, "lower_mark_eV": -3.3, "upper_mark_eV": -0.8}, "Cu 3d": {"electrons_per_atom": 9.7, "centre_eV": -3.07, "lower_mark_eV": -3.9, "upper_mark_eV": -2.0}}, "states_at_the_fermi_level_per_eV_per_atom": 0.52, "mean_states_per_eV_per_atom_in_ranges_from_the_fermi_level": {"−1.5 to 0 eV": 0.97, "−0.3 to 0 eV": 0.49, "0 to 0.3 eV": 0.58, "0 to 1.5 eV": 0.57}, "shares_at_the_fermi_level_percent": {"La 5d": 36, "Ni 3d": 23, "Cu 3d": 9, "La 4f": 4, "the rest": 28}, "states_at_the_fermi_level_per_eV_per_atom_of_its_element": {"La 5d": 0.75, "La 4f": 0.086, "Ni 3d": 0.48, "Cu 3d": 0.089}}, "structure": {"cell": {"a": 4.816, "b": 5.232, "c": 6.552, "alpha": 95.61, "beta": 106, "gamma": 117.13}, "sites": [["La", "2i", 0.126, 0.4192, 0.2744], ["Ni", "2i", 0.2417, 0.9938, 0.4897], ["Cu", "2i", 0.2714, 0.2499, 0.852], ["Cu", "2i", 0.3982, 0.0229, 0.1616]], "relaxed_in": "r²SCAN", "starting_structure": "a calculated one from the Alexandria database"}, "ground_state": {"method": "r²SCAN", "program": "our DFT code", "energy_above_hull_meV_per_atom": 21, "magnetic_order": "none"}, "notes_on_the_results": {"notes": ["Within 1.5 eV of the Fermi level the density of states, per eV and atom and averaged over about 0.1 eV, is highest (2.09) at −1.45 eV. Within 1.5 eV of the Fermi level it is lowest (0.47) at −0.10 eV."]}, "run_times": {"this_property": ["Our DFT code, r²SCAN single point with density of states (8 atoms, 432 k-points, 2,805-point k-mesh for the density of states): 86 s on 16 vCPUs (AMD EPYC)."]}}